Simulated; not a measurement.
{"formula": "La4Sb2N", "space_group": "I4/mmm", "property": "plasma frequency and Fermi velocity", "method": {"name": "r²SCAN+rVV10", "program": "The DFT code and BoltzTraP2 26.3.1", "known_error": "In our tests on 28 metals, its plasma frequencies missed the measured ones by 13% in the median and were mostly too high, most of all in the magnets Fe and FeSn, at 1.7 and 2.6 times the measured."}, "notes": ["BoltzTraP2 interpolated the bands from 638 irreducible k-points. The sums over the Fermi surface are at 300 K, without spin–orbit coupling. The plasma frequency is Drude's, unscreened. All electrons are taken to have one mean free path λ, which isn't calculated. Correlations that make electrons heavier are left out.", "These are the figures of the magnetic order that is given, and can change much with that order."], "caution": "The crystal's structure or ground state is in some doubt; see the notes after the results.", "structure": {"cell": {"a": 4.899, "c": 17.076}, "sites": [["La", "4c", 0, 0.5, 0], ["La", "4e", 0, 0, 0.1666], ["Sb", "4e", 0, 0, 0.3588], ["N", "2a", 0, 0, 0]], "relaxed_in": "r²SCAN+rVV10", "starting_structure": "a calculated one from the Alexandria database"}, "values": {"plasma_frequency_eV": 2.82, "rms_fermi_velocity_1e5_m_per_s": 3.82, "resistivity_times_mean_free_path_1e-16_ohm_m2": 25.9, "lowest_plasma_frequency_eV": 2.33, "highest_plasma_frequency_eV": 3.04, "resistivity_times_mean_free_path_along_best_axis_1e-16_ohm_m2": 23.2, "resistivity_times_mean_free_path_along_worst_axis_1e-16_ohm_m2": 33.9, "spin_polarisation_of_current_percent": 26}, "ground_state": {"method": "r²SCAN+rVV10", "program": "dft", "energy_above_hull_meV_per_atom": 64, "magnetic_order": "ferromagnetic", "kind_of_order_is_decided_in_this_method": false}, "notes_on_the_results": {"notes": ["The plasma frequency is 3.04 eV in the ab plane and 2.33 along c, with a root mean square of 2.82.", "The resistivity times λ is 23.2 × 10⁻¹⁶ Ω m² in the ab plane and 33.9 along c, with a harmonic mean of 25.9.", "The mean plasma frequency is 2.24 eV for the majority spin and 1.71 eV for the minority spin, which add in squares. In these sums the two spins have 0.24 and 0.37 states per eV and atom, with root-mean-square velocities of 4.87 and 2.97 × 10⁵ m/s. With one relaxation time, the current's spin polarisation is 26%, in favour of the majority spin.", "The remaining notes are on the crystal's structure and ground state.", "DFT often gives a metal weak moments that the real one lacks, so this one's may not be real."]}, "run_times": {"this_property": ["r²SCAN+rVV10 single point with band energies, 7 runs (7 atoms, 392 k-points, spin-polarised): from 14 s (bands at 108 k-points) to 38 s (bands at 638 k-points) on 16 vCPUs (AMD EPYC), summing to 3.0 min.", "BoltzTraP2, band interpolation and Boltzmann transport, 4 runs (7 atoms, 12 bands): from 4 s (46 irreducible k-points) to 6 s (638 irreducible k-points) on 4 vCPUs (AMD EPYC), summing to 22 s.", "Together these used 49 vCPU-minutes."]}}